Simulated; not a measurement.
{"formula": "KNa2AsS4", "space_group": "I-42m", "property": "orbital make-up of the electronic states", "method": {"name": "r²SCAN+rVV10, with Löwdin's projections of the states", "program": "our DFT code", "known_error": "In our tests on 61 crystals, our DFT code and VASP agreed within 0.05 eV on a centre and 1 point on a share nine times in ten, but another choice of orbitals often changes a share by 10 to 60% of itself, and typically moves a centre by 0.1 eV, or by 0.3 for an early metal's d and 0.7 for a metal's p."}, "notes": ["Our DFT code projects the states on free atoms' orbitals, made orthogonal by Löwdin's method, and our own script averages over energy, so counts and shares are approximate.", "A shell's centre is the mean energy of the middle 80% of its filled states, over all its element's atoms, and its marks are the means around their 10% and 90% points. Its count includes its share of the bonds, so a formally empty shell has one too.", "Energies are from the valence-band top, and states are counted down to −17 eV. A shell may have gaps between its marks, so its centre is a mean and needn't be a level. Weight in a distant band can pull a mark far out, and the centre too.", "The shares of the highest filled and the lowest empty state are means over any states that are degenerate with them. Those within 0.3 eV can differ, since a flatter band nearby can outweigh that state.", "The rest of the states lies in shells that aren't named, such as most elements' outer s, or in no orbital, as between the atoms. Most metals' empty p shells aren't projected on, so their neighbours' counts and shares take in part of that weight.", "The remaining notes are on the crystal's structure and ground state.", "The gap in r²SCAN+rVV10 is typically 20 to 30% too narrow, by our tests."], "values": {"filled_shells": {"K 3p": {"electrons_per_atom": 6.0, "centre_eV": -12.66, "lower_mark_eV": -12.7, "upper_mark_eV": -12.4}, "As 4s": {"electrons_per_atom": 1.4, "centre_eV": -12.57, "lower_mark_eV": -14.9, "upper_mark_eV": -7.9}, "As 4p": {"electrons_per_atom": 2.7, "centre_eV": null, "lower_mark_eV": null, "upper_mark_eV": -3.8}, "S 3p": {"electrons_per_atom": 4.9, "centre_eV": -1.49, "lower_mark_eV": -4.4, "upper_mark_eV": -0.3}}, "shares_within_0.3_eV_of_the_valence_band_top_percent": {"S 3p": 99, "the rest": 1}, "shares_within_0.3_eV_of_the_conduction_band_bottom_percent": {"S 3p": 62, "As 4s": 25, "the rest": 13}, "shares_of_the_highest_filled_state_percent": {"S 3p": 99, "the rest": 1}, "shares_of_the_lowest_empty_state_percent": {"S 3p": 61, "As 4s": 25, "the rest": 14}}, "structure": {"cell": {"a": 7.106, "c": 8.031}, "sites": [["K", "2a", 0, 0, 0], ["Na", "4d", 0, 0.5, 0.25], ["As", "2b", 0, 0, 0.5], ["S", "8i", 0.1798, 0.1798, 0.3496]], "relaxed_in": "r²SCAN+rVV10", "starting_structure": "a calculated one from the Alexandria database"}, "ground_state": {"method": "r²SCAN+rVV10", "program": "our DFT code", "energy_above_hull_meV_per_atom": 9, "magnetic_order": "none"}, "notes_on_the_results": {"notes": ["Part of As 4p lies far down, among the s bands, which pull its lower mark down to −11.9 eV, and can pull its centre too, which comes out at −6.35 eV, so neither is given as a value.", "The highest energy at which K 3p holds most of the states is −12.57 eV, and the next band begins 0.60 eV above that."]}, "run_times": {"this_property": ["Our DFT code, r²SCAN+rVV10 single point with density of states (8 atoms, 5×5×5 k-mesh, 11×11×11 k-mesh for the density of states): 18 s on 16 vCPUs (Intel Xeon)."]}}